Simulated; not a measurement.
{"formula": "Pu7SeBr12", "space_group": "R-3", "property": "magnetic ground state among collinear orders", "method": {"name": "r²SCAN+U (U = 1 eV on Pu)", "program": "dft", "known_error": "Our tests don't give its error for the magnetic order of a compound of Np or Pu, and it can choose the wrong order, or give one to a crystal that really has none."}, "notes": ["The moments are spins alone, and a site's is that within a sphere whose radius is about 0.4 of its atom's shortest bond.", "A label such as Pu1 counts that element's sites, in the structure's order.", "The values with spin–orbit coupling rest on a further run, with no atom moved and the spins started along c. All the others leave it out. A small change in an actinide's spin doesn't show that the coupling matters little.", "The polarisation is averaged over about 0.1 eV.", "The moments on plutonium are the spins alone, without the orbital moment, which opposes the spin and is usually as large or larger. The real moments on plutonium, and their order, may be quite different, and in many such metals they vanish. With five 5f electrons plutonium's real moment is about 1 μB at most, and with six it is zero, so a larger spin here doesn't mean a larger real moment.", "The ground state's two gaps alone don't show whether spin–orbit coupling has inverted the bands."], "caution": "Some of these results are doubtful; see the notes after them.", "structure": {"cell": {"a": 15.105, "c": 10.731}, "sites": [["Pu", "3a", 0, 0, 0], ["Pu", "18f", 0.0505, 0.1794, 0.3423], ["Se", "3b", 0, 0, 0.5], ["Br", "18f", 0.0218, 0.5889, 0.164], ["Br", "18f", 0.0489, 0.177, 0.8275]], "relaxed_in": "r²SCAN+U (U = 1 eV on Pu)", "starting_structure": "a calculated one from the Alexandria database"}, "values": {"magnetic_order": "ferromagnetic", "kind_of_order_is_decided_in_this_method": true, "net_moment_μB_per_formula_unit": 42.0, "magnetisation_T": 0.69, "site_moments_μB": {"Pu1": 5.53, "Pu2": 5.4, "Se": -0.08}, "spin_polarisation_at_fermi_level_percent": 100, "whole_band_gap_of_the_insulating_spin_eV": 4.75, "with_spin_orbit": {"sizes_of_spin_moments_μB": {"Pu": {"from": 5.21, "to": 5.35}}, "net_spin_moment_μB_per_formula_unit": 41.04}, "without_it_on_the_same_k_points": {"sizes_of_spin_moments_μB": {"Pu": {"from": 5.4, "to": 5.53}}, "net_spin_moment_μB_per_formula_unit": 42.0}, "list_of_orders": [{"order": "parallel spins", "energy_meV_per_magnetic_atom": 0}, {"order": "spins opposed in none of the Pu2–Pu2 pairs at 4.16 Å, none at 4.20 Å, all of the Pu1–Pu2 pairs at 4.40 Å, none of the Pu2–Pu2 pairs at 5.91 Å and none at 6.01 Å", "energy_meV_per_magnetic_atom": 10.9}, {"order": "spins opposed in none of the Pu2–Pu2 pairs at 4.16 Å, 2/9 at 4.20 Å, none of the Pu1–Pu2 pairs at 4.40 Å, none of the Pu2–Pu2 pairs at 5.91 Å and 2/3 at 6.01 Å", "energy_meV_per_magnetic_atom": 26}, {"order": "spins opposed in all of the Pu2–Pu2 pairs at 4.16 Å, none at 4.20 Å, none of the Pu1–Pu2 pairs at 4.40 Å, all of the Pu2–Pu2 pairs at 5.91 Å and all at 6.01 Å", "energy_meV_per_magnetic_atom": 57}]}, "ground_state": {"method": "r²SCAN+U", "program": "dft", "energy_above_hull_meV_per_atom": 19}, "notes_on_the_results": {"notes": ["By their coarse meshes of k-points, the list's energies can be several meV off.", "The pairs that Se or Br bridges at over 140° are Pu–Se–Pu at 5.91 Å (180°); and Pu–Br–Pu at 6.01 Å (177°).", "This is the lowest state found from ten collinear starts. The list's distances and energies, per Pu, are from rougher runs with fewer k-points, on the structure relaxed from parallel spins. With the two compared states relaxed and with the full k-points, the best other state lies 10.4 meV per Pu higher. The list leaves out further states, from +35 up.", "The electrons with a U may settle in several states, and this is the lowest that a search found in this cell.", "It is a half-metal, with its gap in the minority spin.", "The crystal comes out as a metal with its U, which suits insulators: a U favours moments, and an order of charges or orbitals that would open a gap can be missed."]}}